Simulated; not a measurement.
{"formula": "K3NdBi2Se6", "space_group": "C2/m", "property": "electric field gradients and quadrupole couplings", "method": {"name": "r²SCAN+rVV10", "program": "our DFT code", "known_error": "In our tests on 74 crystals, 83 quadrupole couplings of various elements lay typically 10% from the measured ones, and within 25% four times in five, though small ones can be far off."}, "notes": ["The gradients are for atoms at rest. Vzz is the tensor's principal value of largest size. A coupling is the size of eQVzz/h, for the isotope's tabulated quadrupole moment Q (Stone, IAEA, INDC(NDS)-0833, 2021, and for Bi arXiv:2503.19488). A site's number counts its element's sites in the structure's order. The gradients are calculated with harder PAW data than usual, which can change the gradients at elements other than Bi by about a tenth.", "Spin–orbit coupling is left out, which can move the gradients at and beside Bi. In our tests it moved some heavy elements' by next to nothing, and Bi's in Bi₂Se₃ by over half.", "Any hyperfine field from the 4f moments of Nd is left out.", "The remaining notes are on the crystal's structure and ground state.", "Nd is calculated as trivalent, with its 4f electrons held in the core, so their moment and levels are left out. Its PAW file is pslibrary's, regenerated with an added f projector that was set by agreement with VASP.", "Without spin–orbit coupling, the gap in r²SCAN+rVV10 of a compound of Pb, Bi or Po can be far wider than the real one, as it is in PbTe and Bi₂Te₃.", "With spin–orbit coupling a gap in r²SCAN+rVV10 is usually too narrow, so it needn't be nearer the real one than the gap without.", "The ground state's values with spin–orbit coupling are our DFT code's without it, plus the changes that VASP finds in r²SCAN, since our DFT code can't add it with our PAW files that hold 4f electrons in the core."], "caution": "The crystal's structure or ground state is in some doubt; see the notes after the results.", "values": {"sites": {"K1": {"Vzz_1e21_V_per_m2": -1.22, "asymmetry": 0.15, "isotope": "39K", "quadrupole_coupling_size_MHz": 1.78, "highest_NQR_line_MHz": 0.896}, "K2": {"Vzz_1e21_V_per_m2": -1.17, "asymmetry": 0.12, "isotope": "39K", "quadrupole_coupling_size_MHz": 1.7, "highest_NQR_line_MHz": 0.853}, "Nd": {"Vzz_1e21_V_per_m2": null}, "Bi": {"Vzz_1e21_V_per_m2": -2.3, "asymmetry": 0.01, "Vzz_axis": "at 56° to its shortest bond (to Se)", "isotope": "209Bi", "quadrupole_coupling_size_MHz": 23.4, "highest_NQR_line_MHz": 3.91}, "Se1": {"Vzz_1e21_V_per_m2": -13.9, "asymmetry": 0.1}, "Se2": {"Vzz_1e21_V_per_m2": -13.9, "asymmetry": 0.1}}}, "structure": {"cell": {"a": 7.417, "b": 12.848, "c": 7.985, "beta": 108.03}, "sites": [["K", "2a", 0, 0, 0], ["K", "4g", 0, 0.3325, 0], ["Nd", "2d", 0, 0.5, 0.5], ["Bi", "4h", 0, 0.1666, 0.5], ["Se", "4i", 0.2368, 0, 0.7154], ["Se", "8j", 0.239, 0.3325, 0.715]], "relaxed_in": "r²SCAN+rVV10", "starting_structure": "a calculated one from the Alexandria database"}, "ground_state": {"method": "r²SCAN+rVV10", "program": "our DFT code", "energy_above_hull_meV_per_atom": 0, "magnetic_order_without_4f_moments": "none"}, "notes_on_the_results": {"notes": ["In 10²¹ V/m², Vzz comes out as +3.47 (asymmetry 0.04) at Nd. That isn't given as a value, since the 4f electrons are frozen as a round shell, which leaves out their own gradient.", "By Löwdin's projections, Bi's p orbital along the axis of Vzz holds 0.76 electrons, and the two across it 0.74 each on average. These counts move charge from anions to cations, so they compare only between sites with like neighbours, and to about 0.03 electron. In our tests an imbalance of under 0.2 electron followed the gradient poorly.", "The remaining notes are on the crystal's structure and ground state.", "The ground state's band edges weren't searched for again with spin–orbit coupling, so its gap with that may be too wide."]}, "run_times": {"this_property": ["Our DFT code, r²SCAN+rVV10 single point with electric field gradients (12 atoms, 108 k-points, 800 eV cutoff): 34 s on 16 vCPUs (Intel Xeon).", "Our DFT code, r²SCAN+rVV10 single point (12 atoms, 108 k-points): 20 s on 16 vCPUs (Intel Xeon).", "Together these used 14 vCPU-minutes."]}}